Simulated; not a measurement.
{"formula": "La2Mn2O3Se2", "space_group": "I4/mmm", "property": "effective masses", "method": {"name": "r²SCAN without spin–orbit coupling or phonons, as the bare bands' conductivity masses, averaged over each edge's carriers at 300 K", "program": "The DFT code and BoltzTraP2 26.3.1", "known_error": "We have no test on magnets, whose masses depend strongly on the functional."}, "notes": ["A carrier's mass is the harmonic mean over directions.", "The distance to the next band is the least at one k-point, among the states within 0.1 eV of the edge.", "The moments are held in their order, which a real crystal may have lost at 300 K. Another order, even of nearly the same energy, can halve or double a heavy mass.", "Values are capped at 50 mₑ. A heavier mass is only rough, and the interpolation's noise can make it far too light.", "The remaining notes are on the crystal's structure and ground state.", "r²SCAN can choose the wrong magnetic order, or give one to a crystal that really has none."], "caution": "Some of these results are doubtful; see the notes after them.", "structure": {"cell": {"a": 4.11, "c": 19.157}, "sites": [["La", "4e", 0, 0, 0.1867], ["Mn", "4c", 0, 0.5, 0], ["O", "2a", 0, 0, 0], ["O", "4d", 0, 0.5, 0.25], ["Se", "4e", 0, 0, 0.4011]], "relaxed_in": "r²SCAN", "starting_structure": "a calculated one from the Materials Project"}, "values": {"electron_mass_mₑ": 1.1, "electron_masses_by_direction_mₑ": {"in the ab plane": 0.84, "along c": 4.1}, "electron_density_of_states_mass_mₑ": 1.1, "effective_density_of_conduction_states_at_300_K_per_cm3": 3e+19, "distance_to_the_next_conduction_band_of_its_spin_eV": 0.0, "hole_mass_mₑ": 2.4, "hole_masses_by_direction_mₑ": {"in the ab plane": 1.6, "along c": "over 50"}, "hole_density_of_states_mass_mₑ": 5.7, "effective_density_of_valence_states_at_300_K_per_cm3": 3.4e+20, "distance_to_the_next_valence_band_of_its_spin_eV": 0.58}, "ground_state": {"method": "r²SCAN", "program": "dft", "energy_above_hull_meV_per_atom": 0, "magnetic_order": "antiferromagnetic"}, "notes_on_the_results": {"notes": ["Holes: 1.58 mₑ in the ab plane and over 4100 along c, with a harmonic mean of 2.36. Their density-of-states mass, with all bands and valleys, is 5.70 mₑ. At the edge's own wavevector, the next band of its spin lies 1.11 eV lower. Among the states within 0.1 eV of the edge, that vertical distance falls to about 0.58 eV.", "The gap of these bands, 1.32 eV, is well under HSE06's, 2.54, but HSE06 can overstate the gaps of such compounds, so either may be the nearer.", "The magnetic cell is twice as large as the crystal's primitive cell. That folds the bands, so the next band can be the same one, brought from another wavevector.", "The remaining notes are on the crystal's structure and ground state.", "Without a U, the gap in r²SCAN of a compound with moments on an open d shell can be several times too narrow."]}, "run_times": {"this_property": ["r²SCAN single point with band energies, 7 runs (18 atoms, 128 k-points, spin-polarised): from 11 s (bands at 12 k-points) to 2.6 min (bands at 320 k-points) on 16 vCPUs, summing to 6.2 min.", "BoltzTraP2, band interpolation and Boltzmann transport (18 atoms, 8 bands, 421 irreducible k-points): 14 s on 4 vCPUs (AMD EPYC).", "Together these used 1.7 vCPU-hours."]}}